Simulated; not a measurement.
{"formula": "La2RhGe6", "space_group": "P-3m1", "property": "relaxed structure and formation energy", "method": {"name": "r²SCAN", "program": "dft", "known_error": "On alloys and other crystals with few anions or none in our tests, it missed measured formation enthalpies by 0.05 eV per atom and volumes by 1.5% on average. Its competing phases and elements may have used any of our builds. Put on one zero, their energies agreed within 0.13 meV per atom in nine of ten, but about one magnetic run in fifty ended in another state."}, "notes": ["A learned potential took the relaxation's first steps, and DFT finished it. No distortion of lower symmetry was looked for, except any that an order of spins or orbitals brings, so the crystal may be unstable against one.", "The hull is built from a list of measured and predicted phases of these elements, in the same method. Most of those were relaxed by a learned potential and then loosely by DFT, which in a few left the potential's cell as it was.", "In our tests the cohesive energies of 22 transition metals missed by 0.4 eV per atom on average, and a compound carries its elements' errors in proportion.", "The states at the Fermi level are averaged over about 0.1 eV.", "The formation energy is relative to double hcp La, fcc Rh and diamond Ge.", "Our list of phases has no other structure of this formula, so none was compared."], "structure": {"cell": {"a": 6.223, "c": 5.399}, "sites": [["La", "2d", "1/3", "2/3", 0.1765], ["Rh", "1a", 0, 0, 0], ["Ge", "6i", 0.1731, 0.8269, 0.6815]], "relaxed_in": "r²SCAN", "before_relaxation": {"source": "a calculated one from the Alexandria database", "space_group": "P-3m1", "cell": {"a": 6.217, "c": 5.461}, "sites": [["La", "2d", "1/3", "2/3", 0.1779], ["Rh", "1a", 0, 0, 0], ["Ge", "6i", 0.1756, 0.8244, 0.6837]]}}, "values": {"formation_energy_eV_per_atom": -0.595, "energy_above_hull_meV_per_atom": 103, "cohesive_energy_eV_per_atom": 4.66, "band_gap_eV": 0.0, "states_at_fermi_level_per_eV_per_atom": 0.3, "unenhanced_sommerfeld_coefficient_mJ_per_K2_per_mol_of_atoms": 0.7, "density_g_per_cm3": 7.49, "volume_Å3_per_atom": 20.12, "magnetic_order": "none", "dimensions_of_bonding": 3, "is_polar": false, "nearest_neighbours_Å": {"Rh–Ge": 2.54, "La–Ge": 3.18}, "neighbours": {"La": "12 Ge (3 at 3.18, 6 at 3.21 and 3 at 3.23 Å) [distorted anticuboctahedron]", "Rh": "6 Ge at 2.54 Å [octahedron, angles 79 to 101°]", "Ge": "1 Rh at 2.54 Å, 4 Ge (2 at 2.71 and 2 at 2.99 Å) and 4 La (1 at 3.18, 2 at 3.21 and 1 at 3.23 Å)"}, "shortest_distances_of_other_pairs_Å": {"La–Rh": 3.72}, "lowest_mixture_of_other_formulas": [{"formula": "LaRhGe3", "space_group": "I4mm", "share_of_atoms": 0.556, "formation_energy_eV_per_atom": -0.799, "structure_is_from": "the Materials Project"}, {"formula": "La6Ge11", "space_group": "P2_1/c", "share_of_atoms": 0.315, "formation_energy_eV_per_atom": -0.808, "structure_is_from": "the Materials Project"}, {"formula": "Ge", "share_of_atoms": 0.13}], "energy_above_that_mixture_meV_per_atom": 103}, "notes_on_the_results": {"notes": ["No lower state came from starting with parallel spins."]}, "run_times": {"relaxation_and_ground_state": ["The learned potential PET-MAD, first guess at the structure, which DFT may not use (9 atoms): 11 s on 4 vCPUs (AMD EPYC).", "r²SCAN single point, 5 runs (9 atoms): from 10 s (180 k-points, light settings) to 16 s (576 k-points) on 4 vCPUs, summing to 69 s.", "r²SCAN relaxation (9 atoms, 243 k-points, 7 steps): 7 s on 16 vCPUs (Intel Xeon).", "r²SCAN single point with band energies (9 atoms, 384 k-points, bands at 142 k-points): 9 s on 16 vCPUs (AMD EPYC).", "Together these used 9.6 vCPU-minutes."]}}